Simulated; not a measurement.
{"formula": "KCuHg2Cl8", "space_group": "P-1", "property": "electric field gradients and quadrupole couplings", "method": {"name": "r²SCAN+rVV10", "program": "dft", "known_error": "These runs use's own PAW data, which differ from the ground state's."}, "notes": ["The gradients are for atoms at rest. Vzz is the tensor's principal value of largest size. A coupling is the size of eQVzz/h, for the isotope's tabulated quadrupole moment Q (Stone, IAEA, INDC(NDS)-0833, 2021). A site's number counts its element's sites in the structure's order.", "Spin–orbit coupling is left out, which can move the gradients at and beside Hg. In our tests it moved some heavy elements' by next to nothing, and Bi's in Bi₂Se₃ by over half.", "We haven't compared a gradient at Hg with measurement, so the known error doesn't cover it.", "The remaining notes are on the crystal's structure and ground state.", "r²SCAN binds monovalent Cu in halides too weakly against divalent Cu and the metal, by 0.3 to 0.5 eV for each Cu atom in our tests against measurement. So it makes the real CuCl, CuBr and CuI unstable, and halides with less Cu too stable."], "caution": "The crystal's structure or ground state is in some doubt; see the notes after the results.", "structure": {"cell": {"a": 6.19, "b": 6.887, "c": 8.213, "alpha": 80.15, "beta": 74.16, "gamma": 84.64}, "sites": [["K", "1a", 0, 0, 0], ["Cu", "1b", 0, 0, 0.5], ["Hg", "2i", 0.4723, 0.4973, 0.2742], ["Cl", "2i", 0.1631, 0.8133, 0.678], ["Cl", "2i", 0.2655, 0.9106, 0.2846], ["Cl", "2i", 0.2432, 0.3397, 0.5254], ["Cl", "2i", 0.2832, 0.3672, 0.9813]], "relaxed_in": "r²SCAN+rVV10", "starting_structure": "a calculated one from the Alexandria database"}, "values": {"sites": {"K": {"Vzz_1e21_V_per_m2": -2.77, "asymmetry": 0.25, "isotope": "39K", "quadrupole_coupling_size_MHz": 4.03, "highest_NQR_line_MHz": 2.04}, "Cu": {"Vzz_1e21_V_per_m2": -16.9, "asymmetry": 0.02, "isotope": "63Cu", "quadrupole_coupling_size_MHz": 89.8, "highest_NQR_line_MHz": 44.9}, "Hg": {"Vzz_1e21_V_per_m2": -53.6, "asymmetry": 0.05, "Vzz_axis": "towards a neighbouring Cl", "isotope": "201Hg", "quadrupole_coupling_size_MHz": 501, "highest_NQR_line_MHz": 251}, "Cl1": {"Vzz_1e21_V_per_m2": 27.6, "asymmetry": 0.07, "isotope": "35Cl", "quadrupole_coupling_size_MHz": 54.5, "highest_NQR_line_MHz": 27.3}, "Cl2": {"Vzz_1e21_V_per_m2": 25.5, "asymmetry": 0.15, "isotope": "35Cl", "quadrupole_coupling_size_MHz": 50.3, "highest_NQR_line_MHz": 25.3}, "Cl3": {"Vzz_1e21_V_per_m2": 23.8, "asymmetry": 0.31, "isotope": "35Cl", "quadrupole_coupling_size_MHz": 47.0, "highest_NQR_line_MHz": 23.9}, "Cl4": {"Vzz_1e21_V_per_m2": 22.1, "asymmetry": 0.1, "isotope": "35Cl", "quadrupole_coupling_size_MHz": 43.6, "highest_NQR_line_MHz": 21.8}}}, "ground_state": {"method": "r²SCAN+rVV10", "program": "dft", "energy_above_hull_meV_per_atom": 62, "magnetic_order": "none"}, "notes_on_the_results": {"notes": ["The remaining notes are on the crystal's structure and ground state.", "The crystal's relaxation moved far from the starting structure.", "At its size, the gap in r²SCAN+rVV10 is typically 20 to 40% too narrow, by our tests, and can be under half the real one."]}, "run_times": {"this_property": ["r²SCAN+rVV10 single point with electric field gradients (12 atoms, 120 k-points): 70 s on 4 vCPUs (Intel Xeon)."]}}